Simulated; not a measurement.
{"formula": "ZnV2O6", "space_group": "Pbcn", "property": "surface energy and band edges", "of": {"face": "(1 1 0)", "termination": "O, with O at 0.40 Å and V at 0.58 Å beneath it as cut"}, "method": {"name": "r²SCAN on a slab, with HSE06 for the band edges that are marked so", "program": "dft", "known_error": "In our tests on ten faces, ionisation energies were on average 0.4 eV off in HSE06 and 0.8 in r²SCAN, and up to 1.1 and 1.7 too low (MgO), and seven faces' affinities 0.3 and 0.4 eV off on average, and up to 0.9 and 1.2; the surface energy is untested."}, "notes": ["The band edges are the crystal's own, and leave out the face's states in the gap.", "The cut breaks 11.4 Zn–O (2.20 Å) and 5.7 V–O (1.76 Å) bonds per nm², for the two new faces together.", "The slab is bare and stoichiometric. A learned potential (PET-OMat) chose its cut and starting positions, from which r²SCAN relaxed it, with its middle held. A reconstruction may have been missed.", "The remaining notes are on the crystal's structure and ground state.", "In our tests on thirteen oxides of pentavalent V, the gap in r²SCAN was from 13% narrower than the measured one to 30% wider, and more often wider."], "caution": "Some of these results are doubtful; see the notes after them.", "structure": {"cell": {"a": 13.515, "b": 5.589, "c": 4.778}, "sites": [["Zn", "4c", 0, 0.188, 0.25], ["V", "8d", 0.1627, 0.3158, 0.7464], ["O", "8d", 0.0837, 0.1247, 0.5988], ["O", "8d", 0.0984, 0.3997, 0.0516], ["O", "8d", 0.2467, 0.3644, 0.4046]], "relaxed_in": "r²SCAN", "starting_structure": "a calculated one from the Materials Cloud three-dimensional crystals database, as copied in the data set Massive Atomic Diversity", "slab": {"atoms": 108, "thickness_A": 15.5, "surface_cell": {"a": 4.78, "b": 14.62, "gamma": 90.0}}}, "values": {"surface_energy_J_per_m2": 0.73, "ionisation_energy_eV": 8.79, "electron_affinity_eV": 6.35, "ionisation_energy_hse06_eV": 9.52, "electron_affinity_hse06_eV": 6.02, "gap_at_face_eV": 1.81, "filled_surface_states_above_valence_top_eV": 0.64, "tensile_surface_stress_averaged_over_directions_N_per_m": 0.0, "outer_atoms_move_out_from_slab_middle_A": {"O": 0.06}}, "ground_state": {"method": "r²SCAN", "program": "dft", "energy_above_hull_meV_per_atom": 11, "magnetic_order": "none"}, "notes_on_the_results": {"notes": ["Relaxing moves O atoms by up to 1.2 Å, so the values are of a face that has rearranged, and may no longer end as it was cut.", "Another cut of this face gives 0.73 J/m².", "The remaining notes are on the crystal's structure and ground state.", "Another structure of this formula, one from the Materials Project in space group C2/m, lies 6 meV per atom below the crystal."]}, "run_times": {"this_property": ["The learned potential PET-OMat, first guess at the structure, which DFT may not use (36 atoms): 12 s on 4 vCPUs (AMD EPYC).", "The learned potential PET-OMat, screening and relaxations of candidate slabs, 4 runs: from 3.8 min (at most 128 atoms, 1 face) to 14 min (at most 128 atoms, 10 faces) on 16 vCPUs (AMD EPYC), summing to 29 min.", "r²SCAN relaxation in a fixed cell, 2 runs (cell with vacuum): 50 s (72 atoms, 8 k-points, 7 steps) and 69 s (108 atoms, 4 k-points, 8 steps) on 16 vCPUs (AMD EPYC).", "r²SCAN single point, 2 runs (cell with vacuum): 21 s (72 atoms, 10 k-points) and 37 s (108 atoms, 5 k-points) on 16 vCPUs.", "r²SCAN single point, 2 runs (36 atoms): 11 s (35 k-points) and 16 s (50 k-points) on 4 vCPUs (Intel Xeon 6975P-C).", "r²SCAN relaxation in a fixed cell, 6 runs (cell with vacuum): from 40 s (72 atoms, 8 k-points, 8 steps) to 99 s (180 atoms, 4 k-points, 8 steps) on 16 vCPUs, summing to 7.4 min.", "r²SCAN single point, 8 runs (cell with vacuum): from 11 s (72 atoms, 3 k-points) to 63 s (180 atoms, 5 k-points) on 16 vCPUs, summing to 4.4 min.", "r²SCAN single point, 3 runs: from 26 s (72 atoms, 3 k-points, cell with vacuum) to 28 s (36 atoms, 50 k-points) on 4 vCPUs (AMD EPYC), summing to 81 s.", "r²SCAN single point with band energies, 4 runs (cell with vacuum): from 67 s (108 atoms, 10 k-points, bands at 22 k-points) to 2.7 min (180 atoms, 5 k-points, bands at 13 k-points) on 16 vCPUs (AMD EPYC), summing to 6.7 min.", "r²SCAN single point with band energies, 2 runs (36 atoms, bands at 1 k-point): 25 s (24 k-points) and 26 s (30 k-points) on 4 vCPUs (AMD EPYC).", "HSE06 single point with band energies (36 atoms, 24 k-points, bands at 6 k-points): 51 s on 16 vCPUs (AMD EPYC).", "HSE06 single point, 4 runs (3 k-points, cell with vacuum): from 54 s (72 atoms) to 3.4 min (108 atoms) on 16 vCPUs (AMD EPYC), summing to 6.4 min.", "Together these used 16 vCPU-hours.", "These runs were for 4 cuts of its faces together."]}}